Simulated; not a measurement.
{"formula": "KPa2S5", "space_group": "Immm", "property": "magnetic ground state among collinear orders", "method": {"name": "r²SCAN+rVV10", "program": "dft", "known_error": "On compounds of Ce, Yb and the actinides in our tests, it told rightly whether a magnet has a net moment or is an antiferromagnet in 29 of 41, and gave moments to 30 of 43 that have no magnetic order. Its competing phases and elements may have used any of our builds. Put on one zero, their energies agreed within 0.13 meV per atom in nine of ten, but about one magnetic run in fifty ended in another state."}, "notes": ["The moments are spins alone, and a site's is that within a sphere whose radius is about 0.4 of its atom's shortest bond.", "A label such as S1 counts that element's sites, in the structure's order.", "The values with spin–orbit coupling rest on a further run, with no atom moved and the spins started along c. All the others leave it out.", "The polarisation is averaged over about 0.1 eV.", "Few compounds of Pa have been made, so a missing competing phase is likelier than usual.", "A partly filled 5f shell has several states in r²SCAN, and a calculation can end in one that is up to 0.1 eV per atom above the lowest, with another gap and another ranking of the magnetic orders.", "The moments on protactinium are the spins alone, without the orbital moment, which opposes the spin and is usually as large or larger. The real moments on protactinium, and their order, may be quite different, or they may vanish.", "r²SCAN+rVV10 can give a metal moments that are too large, or that the real one lacks, and can choose the wrong order."], "caution": "Some of these results are doubtful; see the notes after them.", "values": {"magnetic_order": "ferromagnetic", "kind_of_order_is_decided_in_this_method": false, "net_moment_μB_per_formula_unit": 1.0, "magnetisation_T": 0.059, "site_moments_μB": {"Pa": 0.44, "S1": -0.03}, "spin_polarisation_at_fermi_level_percent": 100, "whole_band_gap_of_the_insulating_spin_eV": 1.87, "with_spin_orbit": {"sizes_of_spin_moments_μB": {"Pa": 0.4}, "net_spin_moment_μB_per_formula_unit": 0.91}, "without_it_on_the_same_k_points": {"sizes_of_spin_moments_μB": {"Pa": 0.44}, "net_spin_moment_μB_per_formula_unit": 1.0}, "list_of_orders": [{"order": "spins opposed in none of the Pa–Pa pairs at 4.12 Å, none at 4.38 Å and all at 5.23 Å", "energy_meV_per_magnetic_atom": -0.1}, {"order": "parallel spins", "energy_meV_per_magnetic_atom": 0}, {"order": "spins opposed in none of the Pa–Pa pairs at 4.12 Å, half at 4.38 Å and all at 5.23 Å", "energy_meV_per_magnetic_atom": 1.1}, {"order": "spins opposed in none of the Pa–Pa pairs at 4.12 Å, half at 4.38 Å and none at 5.23 Å", "energy_meV_per_magnetic_atom": 1.4}]}, "structure": {"cell": {"a": 4.12, "b": 6.82, "c": 14.121}, "sites": [["K", "2a", 0, 0, 0], ["Pa", "4j", 0.5, 0, 0.3148], ["S", "2d", 0.5, 0, 0.5], ["S", "8l", 0, 0.2588, 0.3439]], "relaxed_in": "r²SCAN+rVV10", "starting_structure": "a calculated one from the Alexandria database"}, "ground_state": {"method": "r²SCAN+rVV10", "program": "dft", "energy_above_hull_meV_per_atom": 39}, "notes_on_the_results": {"notes": ["By their coarse meshes of k-points, the list's energies can be several meV off.", "The crystal lies 39 meV per atom above another structure of this formula, one built by analogy with a form of SrU₂S₅, in space group P2_1/c.", "The magnetic order is undecided, since the lowest states are too close to rank with confidence. One of them has opposed spins and no net moment, and the values are for another. The pairs that S bridges at over 140° are Pa–S–Pa at 5.23 Å (180°).", "This is the lowest state found from 12 collinear starts. The list's distances and energies, per Pa, are from rougher runs with fewer k-points, on the structure relaxed from parallel spins. With the full k-points, and relaxed only where that promised a gain, the best other state lies within 0.1 meV per Pa of it. The list leaves out further states, from +2.4 up.", "It is a half-metal, with its gap in the minority spin. r²SCAN puts the filled 5f levels of protactinium too high and the empty ones too low, which can close a gap, and then makes its magnetic order and spin polarisation unreliable.", "Spin–orbit coupling takes the ground state's density of states at the Fermi level from 0.28 to 0.67 per eV per atom. So large a change may come from a sharp peak, and is then unreliable."]}}